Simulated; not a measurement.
{"formula": "ZrWO4", "space_group": "I4_1/amd", "property": "Bader charges", "method": {"name": "r²SCAN+U (U = 3 eV on W), with Bader's analysis of the density", "program": "our DFT code", "known_error": "In our tests on over 100 crystals, our DFT code's and VASP's mean charges of an element differed by 0.01 e in the median, and by about 0.3 e at most, in perchlorates, where our DFT code's match a calculation with all the electrons."}, "notes": ["A Bader charge is not an oxidation state: in a salt it's usually smaller, and in an alloy it also counts how the atoms share the space.", "Our own script averages the atoms' charges, and gives any maximum of the density on a bond between two like atoms of a non-metal or metalloid to those atoms.", "The values leave out spin–orbit coupling.", "The remaining notes are on the crystal's structure and ground state.", "The gap in r²SCAN+U may be too narrow, but a U on Mo or W can also open a gap in a crystal that is really a metal.", "The magnetic orders were compared without spin–orbit coupling, which is strong on W, and can change which is lowest.", "r²SCAN+U can choose the wrong magnetic order, or give one to a crystal that really has none."], "values": {"mean_charges_e": {"Zr": 2.72, "W": 2.52, "O": -1.31}, "mean_basin_volumes_Å3": {"Zr": 9.6, "W": 11.0, "O": 10.7}}, "structure": {"origin_choice": 2, "cell": {"a": 5.026, "c": 10.055}, "sites": [["Zr", "4a", 0, 0.75, 0.125], ["W", "4b", 0, 0.25, 0.375], ["O", "16f", 0.2561, 0, 0]], "relaxed_in": "r²SCAN+U (U = 3 eV on W)", "starting_structure": "a calculated one from the Alexandria database"}, "ground_state": {"method": "r²SCAN+U", "program": "our DFT code", "energy_above_hull_meV_per_atom": 42, "magnetic_order": "ferromagnetic"}, "run_times": {"this_property": ["Our DFT code, r²SCAN+U single point with Bader charges (12 atoms, 288 k-points, spin-polarised): 27 s on 4 vCPUs (AMD EPYC)."]}}